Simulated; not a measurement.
{"formula": "Pb4(CO3)Cl6·H2O", "space_group": "P2_1/m", "property": "electric field gradients and quadrupole couplings", "method": {"name": "r²SCAN+rVV10", "program": "dft", "known_error": "In our tests on 74 crystals, 83 quadrupole couplings of various elements lay typically 10% from the measured ones, and within 25% four times in five, though small ones can be far off."}, "notes": ["The gradients are for atoms at rest. Vzz is the tensor's principal value of largest size. A coupling is the size of eQVzz/h, for the isotope's tabulated quadrupole moment Q (Stone, IAEA, INDC(NDS)-0833, 2021). A site's number counts its element's sites in the structure's order.", "Spin–orbit coupling is left out, which can move the gradients at and beside Pb. In our tests it moved some heavy elements' by next to nothing, and Bi's in Bi₂Se₃ by over half.", "We haven't compared a gradient at Pb1, Pb2 and Pb3 with measurement, so the known error doesn't cover it.", "Our tests had no ²H. Where water or a CH₃, NH₃ or NH₄ group turns, a measured coupling is an average, and can be far smaller.", "The remaining notes are on the crystal's structure and ground state.", "The gap in r²SCAN+rVV10 is typically 20 to 30% too narrow, by our tests.", "With spin–orbit coupling a gap in r²SCAN+rVV10 is usually too narrow, so it needn't be nearer the real one than the gap without."], "caution": "Some of these results are doubtful; see the notes after them.", "structure": {"cell": {"a": 4.176, "b": 9.162, "c": 16.496, "beta": 91.68}, "sites": [["Pb", "2e", 0.2406, 0.25, 0.4631], ["Pb", "2e", 0.2498, 0.25, 0.9856], ["Pb", "4f", 0.3065, 0.5119, 0.7675], ["H", "4f", 0.258, 0.6667, 0.3976], ["C", "2e", 0.9097, 0.25, 0.7446], ["O", "2e", 0.173, 0.25, 0.7883], ["O", "2e", 0.7466, 0.25, 0.5655], ["O", "4f", 0.2094, 0.6273, 0.2788], ["Cl", "2e", 0.2143, 0.25, 0.2821], ["Cl", "2e", 0.7576, 0.25, 0.1043], ["Cl", "4f", 0.2606, 0.5495, 0.0863], ["Cl", "4f", 0.2666, 0.5296, 0.5869]], "relaxed_in": "r²SCAN+rVV10", "starting_structure": "a measured one from the Crystallography Open Database"}, "values": {"sites": {"Pb1": {"Vzz_1e21_V_per_m2": -3.48, "asymmetry": 0.62}, "Pb2": {"Vzz_1e21_V_per_m2": -11.1, "asymmetry": 0.51}, "Pb3": {"Vzz_1e21_V_per_m2": -10.9, "asymmetry": 0.86}, "H": {"Vzz_1e21_V_per_m2": 3.7, "asymmetry": 0.1, "isotope": "2H", "quadrupole_coupling_size_MHz": 0.256, "highest_NQR_line_MHz": 0.198}, "C": {"Vzz_1e21_V_per_m2": 2.87, "asymmetry": 0.06}, "O1": {"Vzz_1e21_V_per_m2": 10.7, "asymmetry": 0.48, "isotope": "17O", "quadrupole_coupling_size_MHz": 6.6, "highest_NQR_line_MHz": 1.9}, "O2": {"Vzz_1e21_V_per_m2": -12.3, "asymmetry": 0.85, "isotope": "17O", "quadrupole_coupling_size_MHz": 7.62, "highest_NQR_line_MHz": 2.07}, "O3": {"Vzz_1e21_V_per_m2": 11.6, "asymmetry": 0.9, "isotope": "17O", "quadrupole_coupling_size_MHz": 7.19, "highest_NQR_line_MHz": 1.93}, "Cl1": {"Vzz_1e21_V_per_m2": -0.65, "asymmetry": 0.43, "Vzz_axis": "at 40° to its shortest bond (to Pb)", "isotope": "35Cl", "quadrupole_coupling_size_MHz": 1.29, "highest_NQR_line_MHz": 0.666}, "Cl2": {"Vzz_1e21_V_per_m2": -4.98, "asymmetry": 0.44, "Vzz_axis": "along b", "isotope": "35Cl", "quadrupole_coupling_size_MHz": 9.83, "highest_NQR_line_MHz": 5.07}, "Cl3": {"Vzz_1e21_V_per_m2": -3.29, "asymmetry": 0.53, "Vzz_axis": "at 87° to its shortest bond (to Pb)", "isotope": "35Cl", "quadrupole_coupling_size_MHz": 6.5, "highest_NQR_line_MHz": 3.4}, "Cl4": {"Vzz_1e21_V_per_m2": 1.52, "asymmetry": 0.6, "Vzz_axis": "at 50° to the line to its nearest atom, an H", "isotope": "35Cl", "quadrupole_coupling_size_MHz": 3.01, "highest_NQR_line_MHz": 1.59}}}, "ground_state": {"method": "r²SCAN+rVV10", "program": "dft", "energy_above_hull_meV_per_atom": 0, "magnetic_order": "none"}, "notes_on_the_results": {"notes": ["By Löwdin's projections, Cl2's p orbital along the axis of Vzz holds 1.87 electrons, and the two across it 1.79 each on average; Cl3's p orbital along the axis of Vzz holds 1.87 electrons, and the two across it 1.81 each on average; Cl4's p orbital along the axis of Vzz holds 1.81 electrons, and the two across it 1.84 each on average. These counts move charge from anions to cations, so they compare only between sites with like neighbours, and to about 0.03 electron. In our tests an imbalance of under 0.2 electron followed the gradient poorly.", "Where the asymmetry is near 1, Vzz's sign and axis say little."]}, "run_times": {"this_property": ["r²SCAN+rVV10 single point with electric field gradients (34 atoms, 64 k-points): 21 s on 16 vCPUs (AMD EPYC).", "r²SCAN+rVV10 single point (34 atoms, 64 k-points): 42 s on 16 vCPUs (AMD EPYC).", "Together these used 17 vCPU-minutes."]}}